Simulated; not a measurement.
{"formula": "As4Se3", "space_group": "R-3m", "property": "lattice thermal conductivity", "of": {"temperature_K": 600}, "method": {"name": "the phonons' Boltzmann equation by relaxation times, with three-phonon and isotope scattering but none by electrons, and wave-like tunnelling between branches, on forces from r²SCAN+rVV10", "program": "The DFT code and phono3py 4.13, with our own scripts for the force constants", "known_error": "In our tests near 300 K, some in PBEsol, crystals that were too anharmonic for this method or had imaginary modes came out at 0.3 to 4 times the measured value."}, "notes": ["An element's sites are numbered in the order in which the structure lists them.", "The supercells' electrons are smeared by 0.2 eV, which weakens any anomaly that comes from the Fermi surface.", "Wavevectors q are in the reciprocal axes of the conventional cell."], "caution": "Some of these results are doubtful; see the notes after them.", "structure": {"cell": {"a": 3.752, "c": 39.502}, "sites": [["As", "6c", 0, 0, 0.1501], ["As", "6c", 0, 0, 0.2891], ["Se", "3a", 0, 0, 0], ["Se", "6c", 0, 0, 0.4146]], "relaxed_in": "r²SCAN+rVV10", "starting_structure": "a calculated one from the Alexandria database"}, "values": {"conductivity_W_per_m_K": null}, "ground_state": {"method": "r²SCAN+rVV10", "program": "dft", "energy_above_hull_meV_per_atom": 34, "magnetic_order": "none"}, "notes_on_the_results": {"notes": ["The conductivity isn't settled, since the fitted force constants give imaginary phonons, among them one of 38i cm⁻¹ at q = (0, 1/2, 1) (in the Brillouin zone of R-3m), moving the atoms mostly along c, with 94% of its kinetic energy on As (94% on As2), so the crystal may be unstable at 0 K in this method, though the error from the fit or the k-points can be as large in a soft mode.", "With the imaginary modes simply left out, phono3py gives 1.0 W/(m K) at 600 K, as a mean over directions, with principal values from 0.35 to 1.3. That is by relaxation times and tunnelling, and without four-phonon scattering. It may be far off, and counts as no value. In our test in DFT, five real crystals with modes of up to 110i cm⁻¹ came out at 0.3 to 1.9 times their measured conductivities.", "In r²SCAN+rVV10 the crystal has no gap, or one of under 0.1 eV. Heat that electrons carry, which is most of a good metal's, is left out, and so is their scattering of phonons. In our test, InAs, InSb and black phosphorus, whose calculated gaps are under 0.1 eV, came within 13% of their measured conductivities. Cu, TiC and θ-TaN came within 15% of the lattice's part in published calculations that have that scattering, but W was 4 times as high. Al was about 2 to 3.5 times as high as published even without it. TiN, HfN, TaC and NbC, which were checked for their high values, were 4 to 9 times as high as published lattice parts.", "Its harmonic spectrum, by frozen waves, leaves it unsettled whether any mode is imaginary. The lowest came out at 42i cm⁻¹ at q = (0, 1/2, 1). This metal's bands cross so steeply that the k-mesh of its ground state shows a gap. In our test on such a metal, KMo₃Se₃, a strongly imaginary mode vanished with three times the k-points along its chains.", "The remaining notes are on the crystal's structure and ground state.", "Another structure of this formula, one from the Materials Project in space group Pnma, made of separate As₄Se₃ molecules, lies 14 meV per atom below the crystal.", "The ground state's bands, in r²SCAN+rVV10, touch or overlap only slightly, and that functional can close a real gap."]}, "run_times": {"this_property": ["Drawing of randomly displaced supercells: 1 s on 4 vCPUs (Intel Xeon).", "r²SCAN+rVV10 single point, 118 runs: from 11 s (21 atoms, 32 k-points) to 95 s (35 atoms, 72 k-points) on 16 vCPUs (AMD EPYC), summing to 51 min.", "phono3py, harmonic phonons, after a fit of force constants to given forces (7 atoms, 1,521 q-points): 11 s on 16 vCPUs (Intel Xeon).", "phono3py, phonon Boltzmann transport by relaxation times with three-phonon scattering, after a fit of force constants to given forces (7 atoms, 1,521 q-points): 95 s on 16 vCPUs (Intel Xeon).", "Together these used 14 vCPU-hours."]}}